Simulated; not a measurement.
{"title": "Co-reactant's ligand exchange, on hydroxylated monoclinic HfO₂(-111), with 2.3 terminal OH and 2.3 bridging OH per nm²: first Ta(NtBu)(NEt₂)₃ binds at O–H and loses NEt₂ as HNEt₂; and in this step H₂O replaces the grafted group's NEt₂ with OH, releasing HNEt₂", "sort": "co-reactant's ligand exchange", "process": "Steps of this sort occur in a co-reactant's half-cycle of atomic layer deposition. These molecules and this surface are one of many combinations that were calculated for comparison, and need not be a working process.", "equation": "O–Ta(NtBu)(NEt₂)₂* + H₂O → O–Ta(NtBu)(NEt₂)(OH)* + HNEt₂", "notation": "A star marks what is bound to the surface. The atoms before a grafted atom count the surface's hydrogens that its ligands have taken, and it may be bonded to more. NtBu is tert-butylimido and NEt₂ is diethylamido.", "surface": "hydroxylated monoclinic HfO₂(-111), with 2.3 terminal OH and 2.3 bridging OH per nm², carrying the product of O–H* + Ta(NtBu)(NEt₂)₃ → O–Ta(NtBu)(NEt₂)₂* + HNEt₂. Its Ta atom is bonded to two O of the face's own", "molecules": ["Ta(NtBu)(NEt₂)₃, (tert-butylimido)tris(diethylamido)tantalum (TBTDET)", "H₂O, water", "HNEt₂, diethylamine"], "series": [{"series": "on several surfaces: first Ta(NtBu)(NEt₂)₃ binds at X–H and loses NEt₂ as HNEt₂; and in this step H₂O replaces the grafted group's NEt₂ with OH, releasing HNEt₂", "what_changes": "the surface", "here": "hydroxylated monoclinic HfO₂(-111), with 2.3 terminal OH and 2.3 bridging OH per nm²"}], "method": {"slab": "The slab was cut from the bulk crystal, with 3 trilayers, of which the lowest is held. Water was split on it, at places that were sought with the learned potential PET-MAD and ranked in r²SCAN+rVV10. Its back has the same ending, which is held too. The cell has r²SCAN+rVV10's own lattice constants. A terminal OH can lean over to bridge two Hf at almost no change of energy, so an adsorbate can move it. On the like face of ZrO₂ every OH is bridging. For this record DFT relaxed all but the 45 held atoms of the slab's 170 (Hf₃₆TaC₁₂H₄₀N₃O₇₈), in a periodic cell of 11.87 by 12.09 Å at 114° (1.31 nm²) that is 30 Å high.", "dft": "Plane-wave PAW DFT in our DFT code, with a cutoff of 540 eV (around which the plane waves fade out), the Γ point alone, Gaussian smearing of 0.01 eV and a dipole correction. Each gas is one molecule in a box, at the same cutoff. Structures were converged on r²SCAN+rVV10's own forces, to 0.03 eV/Å unless a doubt says otherwise, by our optimiser, in which a learned potential only chooses the next point. Each energy is then a single point with a search for lower electronic states, magnetic ones included. The values in HSE06-D3(BJ), rev-vdW-DF2, RPBE and ωB97M-V are such single points on r²SCAN+rVV10's structures, and not those methods' own minima or saddles. RPBE has no dispersion term, so can put a state that dispersion binds, as it does a large adsorbed molecule, far too high.", "search": "Paths were searched with the potential PET-MAD (PET-MAD-S 1.6, learned from r²SCAN without spin), with D3(BJ) added. From 5 choices of reacting atoms it relaxed 253 poses with the bonds half made, tried to climb from 29 of them to saddles, and drove the bonds from 20 other starts, and found 28 paths, repeats included. The choices were of these sorts: at the grafted Ta, with the molecule's hydrogen going straight to the NEt₂; at the grafted Ta, with the molecule's proton passed on by an OH bonded to one Hf; at the grafted Ta, with the molecule's proton passed on by an OH bonded to two Hf. A second learned potential made 143 further searches for saddles and relaxed 200 poses of the adsorbed gas. 5 of the lowest paths were then tried in DFT. The record gives one that runs downhill from the gas if there is one, and otherwise the lowest, preferring those without side reactions. Each saddle has a negative curvature in DFT, and was followed down on both sides. A lower path, or another reaction altogether, may exist. Any barrier between the gas and the path's start wasn't searched for in DFT.", "zero_point_terms": "They are harmonic, from the vibrations of 16 atoms at and around the reacting bonds, with all the others held. Each is for r²SCAN+rVV10's own states, and needn't suit a method whose value is between others. None is given for a value whose free molecule isn't wholly among those atoms.", "warnings": "The optimiser's points go through the program's interface for dynamics, which can warn of a trajectory's energy whenever the search jumps to an unrelated structure. A real change of electronic state at a given structure shows against its single point, and is then listed as a doubt."}, "known_errors": ["This sort of step missed our check against measurements. Against 4 measured apparent activation energies, of silanes with silica's OH and of water with Al–CH₃, with zero-point terms added, r²SCAN+rVV10 was off by 0.27 eV on average (31% of their mean size), and too low in 2. On the same structures the error was 0.26 eV (30%) in HSE06-D3(BJ), 0.28 eV (33%) in rev-vdW-DF2, 0.48 eV (56%) in RPBE. Of 5 differences over 0.3 eV between those cases, r²SCAN+rVV10 had the right sign in 3, and was off by 0.45 eV (55%) on average. One reference was measured in supercritical CO₂, and one is our slope through two measured rates. No barrier of a metal precursor, or on a nitride, was checked. As a rough test of energies, one molecule's ligand exchanges in r²SCAN+rVV10 released this share of a whole cycle's measured heat, which includes the film's condensation: 72% for Al₂O₃.", "In 97 random steps of this kind, searched with one potential, a second search with twice the tries found a path more than 0.1 eV lower, or one with no barrier, in 16, where barriers averaged 0.9 eV. Three slower ones hadn't ended, and neither search can find a mechanism that wasn't among its routes.", "On our structures, mostly of non-metals, VASP's single points repeated 133 of r²SCAN+rVV10's barriers to 0.008 eV on average (1% of their mean size), and 159 reaction energies to 0.012 eV (1%). A finer k-mesh moved such values by under 0.01 eV on average (under 1%), and by 0.17 eV at most.", "Energies are electronic ones, extrapolated to no smearing, with no zero-point, thermal or entropy terms and no spin–orbit coupling. They hold for this slab and coverage, and the slab's size wasn't varied for this case."], "doubts": ["Some of these results are doubtful; see the notes after them."], "reacting_bonds": {"site_and_mechanism": "at the grafted Ta, with the molecule's hydrogen going straight to the NEt₂", "bonds_to_form": ["H172–N143", "Ta126–O171"], "bonds_to_break": ["O171–H172"], "bonds_free_to_break_or_stay": ["Hf100–N143", "Ta126–N143"]}, "outcome": "One saddle was found on the path.", "values": [{"quantity": "barrier", "definition": "The energy of the saddle less that of the adsorbed complex. The path itself starts 1.08 eV above the latter, and no barrier between those two was calculated.", "eV": {"r²SCAN+rVV10": 1.08, "HSE06-D3(BJ)": 1.15, "rev-vdW-DF2": 0.96, "RPBE": 0.74, "ωB97M-V": 1.25}, "agreement": "The slab's 4 methods with dispersion span 0.29 eV, or 27% of r²SCAN+rVV10's value.", "zero_point_term_to_add_eV": {"r²SCAN+rVV10": -0.11}}, {"quantity": "saddle's energy from the gas", "definition": "The energy of the saddle less that of the reactants apart. It's negative where the saddle lies below the gas's level.", "eV": {"r²SCAN+rVV10": -0.19, "HSE06-D3(BJ)": -0.01, "rev-vdW-DF2": -0.13, "RPBE": 0.25, "ωB97M-V": -0.01}, "agreement": "The slab's 4 methods with dispersion agree on the sign, and span 0.18 eV, or 95% of r²SCAN+rVV10's value. RPBE, without dispersion, has the opposite sign to r²SCAN+rVV10.", "zero_point_term_to_add_eV": {"r²SCAN+rVV10": 0.01}}, {"quantity": "reverse barrier", "definition": "The energy of the saddle less that of intermediate 1.", "eV": {"r²SCAN+rVV10": 1.03, "HSE06-D3(BJ)": 1.08, "rev-vdW-DF2": 0.95, "RPBE": 1.03, "ωB97M-V": 1.22}, "agreement": "The slab's 4 methods with dispersion span 0.27 eV, or 26% of r²SCAN+rVV10's value.", "zero_point_term_to_add_eV": {"r²SCAN+rVV10": -0.15}}, {"quantity": "adsorption energy", "definition": "The energy of the adsorbed complex less that of the reactants apart. It's negative where the gas binds, before it reacts. Only places near the reacting sites were searched.", "eV": {"r²SCAN+rVV10": -1.27, "HSE06-D3(BJ)": -1.17, "rev-vdW-DF2": -1.09, "RPBE": -0.49, "ωB97M-V": -1.26}, "agreement": "The slab's 4 methods with dispersion agree on the sign, and span 0.18 eV, or 14% of r²SCAN+rVV10's value. RPBE, without dispersion, has the same sign as r²SCAN+rVV10.", "zero_point_term_to_add_eV": {"r²SCAN+rVV10": 0.13}}, {"quantity": "reaction energy", "definition": "The energy of the products apart less that of the reactants apart. It's negative where the step releases energy. The surface after was relaxed from this path's end, and may not be in its lowest form.", "eV": {"r²SCAN+rVV10": -0.84, "HSE06-D3(BJ)": -0.72, "rev-vdW-DF2": -0.85, "RPBE": -2.15, "ωB97M-V": -0.71}, "agreement": "The slab's 4 methods with dispersion agree on the sign, and span 0.14 eV, or 17% of r²SCAN+rVV10's value. RPBE, without dispersion, has the same sign as r²SCAN+rVV10."}, {"quantity": "reaction energy to the lowest product found", "definition": "The same equation's energy, to the lowest product of a separate search over sites and conformers, which a learned potential proposed and DFT relaxed. No path to that product was calculated. This case's series take this value. Its route or site, before it relaxed: at the grafted Ta, with the molecule's hydrogen going straight to the NEt₂. In it Hf100 is bonded to O79, O94, O103, O112, O109, O171 and O88; Ta126 is bonded to O120, N131, N158, O171 and O109; O171 is bonded to H173, Ta126 and Hf100.", "eV": {"r²SCAN+rVV10": -1.03, "HSE06-D3(BJ)": -0.91, "rev-vdW-DF2": -1.04, "RPBE": -2.31, "ωB97M-V": -0.9}, "agreement": "The slab's 4 methods with dispersion agree on the sign, and span 0.14 eV, or 14% of r²SCAN+rVV10's value. RPBE, without dispersion, has the same sign as r²SCAN+rVV10."}, {"quantity": "reaction energy before anything leaves", "definition": "The energy of the path's end less that of the reactants apart.", "eV": {"r²SCAN+rVV10": -1.17, "HSE06-D3(BJ)": -1.02, "rev-vdW-DF2": -1.02, "RPBE": -0.76, "ωB97M-V": -1.15}, "agreement": "The slab's 4 methods with dispersion agree on the sign, and span 0.15 eV, or 13% of r²SCAN+rVV10's value. RPBE, without dispersion, has the same sign as r²SCAN+rVV10.", "zero_point_term_to_add_eV": {"r²SCAN+rVV10": 0.16}}, {"quantity": "desorption energy of what leaves", "definition": "The energy of the products apart less that of the path's end. It includes the surface's relaxation afterwards, and no barrier to it was searched for.", "eV": {"r²SCAN+rVV10": 0.33, "HSE06-D3(BJ)": 0.3, "rev-vdW-DF2": 0.17, "RPBE": -1.39, "ωB97M-V": 0.45}, "agreement": "The slab's 4 methods with dispersion agree on the sign, and span 0.28 eV, or 85% of r²SCAN+rVV10's value. RPBE, without dispersion, has the opposite sign to r²SCAN+rVV10."}], "rate_constants": {"about": "log₁₀ of rates in s⁻¹ over one saddle at one site, by harmonic transition-state theory. Each takes its method's energies, and r²SCAN+rVV10's quantum vibrations of the atoms that the zero-point terms cover, with those under 50 cm⁻¹ raised to that. The spread is that of the methods with dispersion. It isn't the whole error, since tunnelling, other paths, anharmonic motion and the other atoms' entropy are left out. None is given where a barrier is too low for the theory, or from a molecule that the method binds by under 3kT. They haven't been checked against measurements, and aren't rates of growth or etching.", "tables": [{"of": "From the gas over the saddle. It's for a free site and an ideal gas at 1 Torr, and holds while adsorbed molecules mostly desorb again. None is given where they would mostly fill the site.", "rates": [{"celsius": 200, "log10_per_second": {"r²SCAN+rVV10": null, "HSE06-D3(BJ)": null, "rev-vdW-DF2": 3.2, "RPBE": -0.9, "ωB97M-V": null}}, {"celsius": 300, "log10_per_second": {"r²SCAN+rVV10": 3.4, "HSE06-D3(BJ)": 1.9, "rev-vdW-DF2": 2.9, "RPBE": -0.5, "ωB97M-V": 1.8}, "spread_in_decades": 1.6}, {"celsius": 400, "log10_per_second": {"r²SCAN+rVV10": 3.2, "HSE06-D3(BJ)": 1.9, "rev-vdW-DF2": 2.7, "RPBE": -0.1, "ωB97M-V": 1.8}, "spread_in_decades": 1.4}]}, {"of": "From the adsorbed complex over the saddle. The molecule can desorb instead, so this doesn't rank gases by how readily they react.", "rates": [{"celsius": 100, "log10_per_second": {"r²SCAN+rVV10": -0.5, "HSE06-D3(BJ)": -1.4, "rev-vdW-DF2": 1.1, "RPBE": 4.1, "ωB97M-V": -2.8}, "spread_in_decades": 3.9}, {"celsius": 200, "log10_per_second": {"r²SCAN+rVV10": 2.3, "HSE06-D3(BJ)": 1.6, "rev-vdW-DF2": 3.6, "RPBE": 5.9, "ωB97M-V": 0.5}, "spread_in_decades": 3.1}, {"celsius": 300, "log10_per_second": {"r²SCAN+rVV10": 4.1, "HSE06-D3(BJ)": 3.5, "rev-vdW-DF2": 5.2, "RPBE": 7.1, "ωB97M-V": 2.6}, "spread_in_decades": 2.6}, {"celsius": 400, "log10_per_second": {"r²SCAN+rVV10": 5.4, "HSE06-D3(BJ)": 4.9, "rev-vdW-DF2": 6.3, "RPBE": 7.9, "ωB97M-V": 4.1}, "spread_in_decades": 2.2}]}, {"of": "Backwards from intermediate 1 over the saddle. The molecule can desorb instead, so this doesn't rank gases by how readily they react.", "rates": [{"celsius": 100, "log10_per_second": {"r²SCAN+rVV10": 0.8, "HSE06-D3(BJ)": 0.1, "rev-vdW-DF2": 1.8, "RPBE": null, "ωB97M-V": -1.7}, "spread_in_decades": 3.5}, {"celsius": 200, "log10_per_second": {"r²SCAN+rVV10": 3.4, "HSE06-D3(BJ)": 2.9, "rev-vdW-DF2": 4.2, "RPBE": null, "ωB97M-V": 1.4}, "spread_in_decades": 2.8}, {"celsius": 300, "log10_per_second": {"r²SCAN+rVV10": 5.1, "HSE06-D3(BJ)": 4.6, "rev-vdW-DF2": 5.8, "RPBE": null, "ωB97M-V": 3.5}, "spread_in_decades": 2.3}, {"celsius": 400, "log10_per_second": {"r²SCAN+rVV10": 6.3, "HSE06-D3(BJ)": 5.9, "rev-vdW-DF2": 6.8, "RPBE": null, "ωB97M-V": 4.9}, "spread_in_decades": 1.9}]}]}, "notes": ["Where two minima follow each other on the path, the saddle between them wasn't located. They can differ in conformation or in bonding."], "states": {"about": "All of these are r²SCAN+rVV10's, unless a key names another method. An atom's number is its place in the cell, and a bonded neighbour is any atom within about 1.3 times the sum of the covalent radii, which at a saddle can be a mere contact. Energies count from the surface before the step, with any arriving gas far away. An imaginary wavenumber is from DFT's curvature along a direction that the optimiser's model gave, so its size is a lower limit. Stiff vibrations are the harmonic ones above 1300 cm⁻¹, of the atoms around the reacting bonds alone. A slab's gap and edges are those of the whole thin slab at its k-points, surface states and underside included, so they aren't the material's own. Where a molecule has no bound empty level, its LUMO is a state of its box. The dipole is the whole cell's, and is positive where its positive end is on top.", "in_order": [{"state": "the surface before the step", "is": "a minimum", "lengths_Å": {"Hf100–N143": 2.65, "Ta126–N143": 2.1}, "bonded_neighbours_Å": {"Hf100": "O79 2.05, O94 2.10, O112 2.11, O103 2.11, O109 2.18, O88 2.28, N143 2.65", "Ta126": "O120 1.86, O109 2.16, N131 1.94, N158 2.02, N143 2.10", "N143": "C142 1.48, C144 1.49, Ta126 2.10, Hf100 2.65"}, "bader_charges_e": {"Hf100": 2.71, "Ta126": 2.69, "N143": -1.26}, "gap_eV": {"r²SCAN+rVV10": 3.42, "HSE06-D3(BJ)": 4.43}, "band_edges_from_the_vacuum_eV": {"r²SCAN+rVV10": {"highest_filled": -5.11, "lowest_empty": -1.69}, "HSE06-D3(BJ)": {"highest_filled": -5.7, "lowest_empty": -1.28}}, "dipole_e_Å": 0.6}, {"state": "the arriving gas", "is": "a molecule of H₂O", "lengths_Å": {"O171–H172": 0.96}, "stiff_vibrations_per_cm": [1642, 3811, 3913], "bonded_neighbours_Å": {"O171": "H172 0.96, H173 0.96", "H172": "O171 0.96"}, "bader_charges_e": {"O171": -1.13, "H172": 0.57}, "homo_lumo_gap_eV": {"r²SCAN+rVV10": 7.22, "HSE06-D3(BJ)": 7.97}}, {"state": "the adsorbed complex", "is": "a minimum off the path, the lowest that was found with the gas whole, which may lie at another site", "energy_eV": -1.27, "lengths_Å": {"O171–H172": 0.99, "O171–Hf101": 2.32, "H172–O120": 1.73}, "bonded_neighbours_Å": {"Hf101": "O80 2.04, O113 2.12, O105 2.12, O95 2.14, O111 2.17, O89 2.21, O171 2.32", "O120": "Ta126 1.89, Hf97 2.09", "O171": "H173 0.97, H172 0.99, Hf101 2.32", "H172": "O171 0.99"}, "bader_charges_e": {"Hf101": 2.73, "O120": -1.26, "O171": -1.24, "H172": 0.64, "sum over the atoms from the gas": 0.02}, "gap_eV": {"r²SCAN+rVV10": 3.38, "HSE06-D3(BJ)": 4.39}, "dipole_e_Å": 0.66, "other_bonds_since_the_reactants": "Hf101–O171 formed"}, {"state": "the path's start", "is": "a minimum", "energy_eV": -0.2, "lengths_Å": {"H172–N143": 1.5, "Ta126–O171": 3.37, "O171–H172": 1.06, "Hf100–N143": 4.19, "Ta126–N143": 2.09}, "other_bonds_since_the_reactants": "Hf100–O171 formed"}, {"state": "the saddle", "is": "a saddle", "energy_eV": -0.19, "lengths_Å": {"H172–N143": 1.35, "Ta126–O171": 3.34, "O171–H172": 1.14, "Hf100–N143": 4.13, "Ta126–N143": 2.13}, "angles_deg": {"O171–H172–N143": 173, "Hf100–N143–H172": 26, "Ta126–N143–H172": 93, "H172–O171–Ta126": 40, "N143–Ta126–O171": 48}, "imaginary_wavenumber_per_cm": 232, "bonded_neighbours_Å": {"Hf100": "O79 2.05, O103 2.08, O94 2.09, O112 2.17, O171 2.23, O88 2.23, O109 2.27", "Ta126": "N131 1.90, N158 2.04, N143 2.13, O120 1.92, O109 2.12", "N143": "H172 1.35, C142 1.48, C144 1.49, Ta126 2.13", "O171": "H173 0.97, H172 1.14, Hf100 2.23", "H172": "O171 1.14, N143 1.35"}, "bader_charges_e": {"Hf100": 2.73, "Ta126": 2.68, "N143": -1.25, "O171": -1.26, "H172": 0.58}, "gap_eV": {"r²SCAN+rVV10": 3.59, "HSE06-D3(BJ)": 4.55}, "dipole_e_Å": 0.73, "other_bonds_since_the_reactants": "Hf100–O171 formed"}, {"state": "intermediate 1", "is": "a minimum", "energy_eV": -1.22, "lengths_Å": {"H172–N143": 1.02, "Ta126–O171": 2.13, "O171–H172": 2.65, "Hf100–N143": 4.38, "Ta126–N143": 2.74}, "bonded_neighbours_Å": {"Hf100": "O79 2.05, O94 2.07, O103 2.11, O112 2.16, O171 2.20, O109 2.20, O88 2.24", "Ta126": "O120 1.89, O109 2.10, O171 2.13, N131 1.93, N158 2.01, N143 2.74", "N143": "H172 1.02, C142 1.48, C144 1.48, Ta126 2.74", "O171": "H173 0.96, Ta126 2.13, Hf100 2.20", "H172": "N143 1.02"}, "bader_charges_e": {"Hf100": 2.73, "Ta126": 2.77, "N143": -1.09, "O171": -1.29, "H172": 0.39}, "gap_eV": {"r²SCAN+rVV10": 3.36, "HSE06-D3(BJ)": 4.36}, "dipole_e_Å": 0.57, "other_bonds_since_the_reactants": "Hf100–O171 formed"}, {"state": "the path's end", "is": "a minimum", "energy_eV": -1.17, "lengths_Å": {"H172–N143": 1.02, "Ta126–O171": 2.16, "O171–H172": 2.5, "Hf100–N143": 4.31, "Ta126–N143": 2.58}, "bonded_neighbours_Å": {"Hf100": "O79 2.05, O94 2.08, O103 2.11, O171 2.17, O112 2.17, O109 2.22, O88 2.23", "Ta126": "O120 1.92, O109 2.08, O171 2.16, N131 1.92, N158 2.02, N143 2.58", "N143": "H172 1.02, C142 1.48, C144 1.48, Ta126 2.58", "O171": "H173 0.96, Ta126 2.16, Hf100 2.17", "H172": "N143 1.02"}, "bader_charges_e": {"Hf100": 2.73, "Ta126": 2.78, "N143": -1.09, "O171": -1.29, "H172": 0.39}, "gap_eV": {"r²SCAN+rVV10": 3.37, "HSE06-D3(BJ)": 4.36}, "dipole_e_Å": 0.64, "other_bonds_since_the_reactants": "Hf100–O171 formed"}, {"state": "the surface after the step", "is": "a minimum", "lengths_Å": {"Ta126–O171": 2.09}, "stiff_vibrations_per_cm": [3796], "bonded_neighbours_Å": {"Hf100": "O79 2.03, O94 2.07, O103 2.09, O112 2.14, O109 2.21, O171 2.25, O88 2.27", "Ta126": "O120 1.85, O109 2.05, O171 2.09, N131 1.92, N158 2.00", "O171": "H173 0.96, Ta126 2.09, Hf100 2.25"}, "bader_charges_e": {"Hf100": 2.73, "Ta126": 2.73, "O171": -1.27}, "gap_eV": {"r²SCAN+rVV10": 3.6, "HSE06-D3(BJ)": 4.6}, "band_edges_from_the_vacuum_eV": {"r²SCAN+rVV10": {"highest_filled": -5.29, "lowest_empty": -1.69}, "HSE06-D3(BJ)": {"highest_filled": -5.88, "lowest_empty": -1.28}}, "dipole_e_Å": 0.55, "other_bonds_since_the_reactants": "Hf100–O171 formed"}, {"state": "the leaving gas", "is": "a molecule of C₄H₁₁N", "lengths_Å": {"H172–N143": 1.02}, "bonded_neighbours_Å": {"N143": "H172 1.02, C144 1.45, C142 1.45", "H172": "N143 1.02"}, "bader_charges_e": {"N143": -1.04, "H172": 0.33}, "homo_lumo_gap_eV": {"r²SCAN+rVV10": 5.15, "HSE06-D3(BJ)": 5.58}}]}, "structures": {"about": "Positions in Å of the reacting groups and the atoms that hold them, with the vacuum along +z. The slab is periodic in its plane, so two bonded atoms may be printed a cell apart. The minima and saddles are r²SCAN+rVV10's.", "the path's start": "O79 -1.05 6.67 12.87; O88 -3.10 7.37 14.16; O94 -0.02 5.04 14.69; Hf100 -1.07 6.84 14.90; O103 0.92 7.42 15.00; O109 -1.46 8.89 15.75; O112 -2.39 5.24 15.57; O120 -3.75 8.90 16.76; Ta126 -2.14 9.37 17.73; N131 -1.34 11.07 17.46; C141 -0.36 6.13 20.25; C142 -1.23 7.34 19.92; N143 -0.77 8.24 18.84; C144 0.61 8.74 19.05; C145 1.72 7.88 18.47; H146 -0.87 5.53 21.00; H147 0.60 6.44 20.67; H148 -0.16 5.50 19.39; H149 -1.34 7.92 20.84; H150 -2.24 7.00 19.66; H151 0.68 9.71 18.57; H152 0.76 8.90 20.12; H153 1.58 7.76 17.40; H154 2.68 8.39 18.62; H155 1.79 6.88 18.91; N158 -3.48 9.54 19.25; O171 -0.72 6.38 17.09; H172 -0.68 7.18 17.78; H173 -1.50 5.83 17.28", "the saddle": "O79 -1.05 6.67 12.87; O88 -3.10 7.37 14.17; O94 -0.02 5.04 14.68; Hf100 -1.07 6.83 14.92; O103 0.92 7.42 14.99; O109 -1.45 8.90 15.76; O112 -2.39 5.23 15.57; O120 -3.74 8.94 16.76; Ta126 -2.13 9.37 17.71; N131 -1.33 11.07 17.46; C141 -0.28 6.13 20.24; C142 -1.17 7.32 19.90; N143 -0.71 8.20 18.79; C144 0.66 8.74 19.01; C145 1.79 7.89 18.45; H146 -0.78 5.53 20.99; H147 0.68 6.45 20.66; H148 -0.07 5.50 19.38; H149 -1.28 7.92 20.80; H150 -2.17 6.97 19.64; H151 0.72 9.71 18.53; H152 0.79 8.91 20.09; H153 1.66 7.75 17.38; H154 2.74 8.42 18.60; H155 1.88 6.91 18.91; N158 -3.43 9.51 19.27; O171 -0.71 6.41 17.07; H172 -0.64 7.26 17.83; H173 -1.45 5.83 17.30", "the path's end": "O79 -1.07 6.65 12.86; O88 -3.13 7.35 14.18; O94 -0.01 5.04 14.75; Hf100 -1.09 6.81 14.90; O103 0.92 7.44 15.00; O109 -1.39 8.92 15.51; O112 -2.38 5.19 15.56; O120 -3.57 8.92 16.81; Ta126 -1.80 8.96 17.55; N131 -1.28 10.81 17.48; C141 1.94 6.61 19.65; C142 0.58 7.29 19.44; N143 0.53 8.47 18.54; C144 1.35 9.60 19.03; C145 2.85 9.52 18.80; H146 1.77 5.64 20.12; H147 2.58 7.18 20.32; H148 2.45 6.43 18.71; H149 0.20 7.61 20.41; H150 -0.12 6.56 19.04; H151 0.97 10.49 18.52; H152 1.13 9.72 20.09; H153 3.08 9.28 17.76; H154 3.29 10.51 19.00; H155 3.36 8.81 19.44; N158 -2.61 8.30 19.28; O171 -1.18 6.95 17.07; H172 0.91 8.19 17.63; H173 -1.74 6.24 17.42"}, "notes_on_the_results": {"doubts": ["The path's start lies 1.08 eV above the adsorbed complex. No path up to it was converged, so a higher saddle may lie there. Or a much easier way may start from that complex.", "In the adsorbed complex, from which the barrier counts, the gas is bonded to Hf101 and not to the reacting site. It binds there by 1.27 eV in r²SCAN+rVV10, so much of that value may be its release, and not the reaction's own barrier."]}, "run_times": ["search for the lowest product with the learned potential PET-MAD and D3(BJ), 2 runs (173 to 186 atoms): 1,178 to 1,271 s each on 16 vCPUs (AMD EPYC).", "first guesses at the step's saddles with the learned potential PET-MAD and D3(BJ), 2 runs (173 to 186 atoms): 891 to 1,236 s each on 16 vCPUs (AMD EPYC).", "relaxations with a learned potential, and not DFT, 3 runs (157 to 173 atoms): 58 to 89 s each on one shared H100.", "checks of the proposed structures with the learned potential PET-MAD and D3(BJ), 3 runs (173 to 186 atoms): 154 to 654 s each on 8 vCPUs (AMD EPYC, Intel Xeon).", "r²SCAN+rVV10 relaxation in our DFT code, with the learned potential PET-MAD choosing the steps, 16 runs (126 to 173 atoms): 46 to 307 s each on 16 vCPUs (AMD EPYC, Intel Xeon).", "r²SCAN+rVV10 single point in our DFT code, with a search for lower electronic states, 20 runs (126 to 173 atoms): 105 to 632 s each on 16 vCPUs (AMD EPYC, Intel Xeon, Intel Xeon 6975P-C).", "r²SCAN+rVV10 relaxation of a molecule in our DFT code, with the learned potential PET-MAD choosing the steps (60 atoms): 102 s on 16 vCPUs (AMD EPYC).", "r²SCAN+rVV10 single point of a molecule in our DFT code, with a search for lower electronic states (60 atoms): 69 s on 16 vCPUs (AMD EPYC).", "search for the step's paths with the learned potential PET-MAD and D3(BJ) (173 atoms): 12,797 s on 16 vCPUs (AMD EPYC).", "searches for saddles and their ends with a learned potential, and not DFT, 3 runs (173 atoms): 29 to 675 s each on one shared H100.", "turning groups about their bonds, with no energies: 3 s on 4 vCPUs (Intel Xeon).", "r²SCAN+rVV10 relaxation of a molecule in our DFT code, with the learned potential PET-MAD choosing the steps, 3 runs (3 to 16 atoms): 12 to 41 s each on 8 vCPUs (AMD EPYC).", "r²SCAN+rVV10 single point of a molecule in our DFT code, with a search for lower electronic states, 3 runs (3 to 16 atoms): 15 to 41 s each on 8 vCPUs (AMD EPYC, AMD EPYC 9755).", "r²SCAN+rVV10 search for saddles and their ends in our DFT code, with the learned potential PET-MAD choosing the steps (173 atoms): 7,396 s on 16 vCPUs (Intel Xeon).", "rev-vdW-DF2 single point in our DFT code, with a search for lower electronic states, 3 runs (157 to 173 atoms): 117 to 169 s each on 16 vCPUs (AMD EPYC, Intel Xeon).", "RPBE single point in our DFT code, with a search for lower electronic states, 3 runs (157 to 173 atoms): 75 to 271 s each on 16 vCPUs (AMD EPYC, Intel Xeon).", "HSE06-D3(BJ) single point in our DFT code, with a search for lower electronic states, 3 runs (157 to 173 atoms): 25 to 26 s each on one H100.", "ωB97M-V single point in our DFT code, with a search for lower electronic states, 3 runs (157 to 173 atoms): 60 to 73 s each on one H100.", "rev-vdW-DF2 single point of a molecule in our DFT code, with a search for lower electronic states, 2 runs (3 to 16 atoms): 11 to 53 s each on 8 vCPUs (AMD EPYC).", "RPBE single point of a molecule in our DFT code, with a search for lower electronic states, 2 runs (3 to 16 atoms): 6 to 22 s each on 8 vCPUs (AMD EPYC, Intel Xeon).", "HSE06-D3(BJ) single point of a molecule in our DFT code, with a search for lower electronic states, 2 runs (3 to 16 atoms): 12 to 25 s each on 8 vCPUs (AMD EPYC).", "ωB97M-V single point of a molecule in our DFT code, with a search for lower electronic states, 2 runs (3 to 16 atoms): 34 to 61 s each on 8 vCPUs (AMD EPYC).", "rev-vdW-DF2 single points on 4 structures in our DFT code, with a search for lower electronic states (173 atoms): 366 s on 16 vCPUs (AMD EPYC).", "RPBE single points on 4 structures in our DFT code, with a search for lower electronic states (173 atoms): 353 s on 16 vCPUs (AMD EPYC).", "HSE06-D3(BJ) single points on 4 structures in our DFT code, with a search for lower electronic states (173 atoms): 100 s on one H100.", "ωB97M-V single points on 4 structures in our DFT code, with a search for lower electronic states (173 atoms): 301 s on one H100.", "r²SCAN+rVV10 force constants by finite differences in our DFT code, 6 runs (157 to 173 atoms): 582 to 2,161 s each on 16 vCPUs (AMD EPYC, Intel Xeon).", "r²SCAN+rVV10 force constants by finite differences in our DFT code, 2 runs (3 to 16 atoms): 35 to 371 s each on 8 vCPUs (AMD EPYC)."]}